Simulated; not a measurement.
{"formula": "Rh4AsP", "space_group": "R-3m", "property": "plasma frequency and Fermi velocity", "method": {"name": "r²SCAN", "program": "The DFT code and BoltzTraP2 26.3.1", "known_error": "In our tests on 28 metals, its plasma frequencies missed the measured ones by 13% in the median and were mostly too high, most of all in the magnets Fe and FeSn, at 1.7 and 2.6 times the measured."}, "notes": ["BoltzTraP2 interpolated the bands from 663 irreducible k-points. The sums over the Fermi surface are at 300 K, without spin–orbit coupling. The plasma frequency is Drude's, unscreened. All electrons are taken to have one mean free path λ, which isn't calculated. Correlations that make electrons heavier are left out."], "values": {"plasma_frequency_eV": 6.21, "rms_fermi_velocity_1e5_m_per_s": 8.19, "resistivity_times_mean_free_path_1e-16_ohm_m2": 10.6, "lowest_plasma_frequency_eV": 5.9, "highest_plasma_frequency_eV": 6.36, "resistivity_times_mean_free_path_along_best_axis_1e-16_ohm_m2": 10.1, "resistivity_times_mean_free_path_along_worst_axis_1e-16_ohm_m2": 11.7}, "structure": {"cell": {"a": 3.96, "c": 19.401}, "sites": [["Rh", "6c", 0, 0, 0.1278], ["Rh", "6c", 0, 0, 0.3782], ["As", "3a", 0, 0, 0], ["P", "3b", 0, 0, 0.5]], "relaxed_in": "r²SCAN", "starting_structure": "a calculated one from the Materials Project"}, "ground_state": {"method": "r²SCAN", "program": "dft", "energy_above_hull_meV_per_atom": 7, "magnetic_order": "none"}, "notes_on_the_results": {"notes": ["The plasma frequency is 6.36 eV in the ab plane and 5.90 along c, with a root mean square of 6.21. On their own k-mesh, these sums have 0.32 states per eV and atom at the Fermi level.", "The resistivity times λ is 10.1 × 10⁻¹⁶ Ω m² in the ab plane and 11.7 along c, with a harmonic mean of 10.6."]}, "run_times": {"this_property": ["r²SCAN single point with band energies, 4 runs (6 atoms, 500 k-points): from 13 s (bands at 98 k-points) to 22 s (bands at 320 k-points) on 4 vCPUs (AMD EPYC), summing to 70 s.", "r²SCAN single point with band energies (6 atoms, 500 k-points, bands at 663 k-points): 9 s on 16 vCPUs (AMD EPYC).", "BoltzTraP2, band interpolation and Boltzmann transport, 3 runs (6 atoms, 4 bands): from 8 s (663 irreducible k-points) to 12 s (98 irreducible k-points) on 4 vCPUs (AMD EPYC), summing to 30 s.", "Together these used 9.1 vCPU-minutes."]}}